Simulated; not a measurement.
{"formula": "AuSb2Te", "space_group": "R-3m", "property": "orbital make-up of the electronic states", "method": {"name": "r²SCAN+rVV10, with Löwdin's projections of the states", "program": "our DFT code", "known_error": "In our tests on 61 crystals, our DFT code and VASP agreed within 0.05 eV on a centre and 1 point on a share nine times in ten, but another choice of orbitals often changes a share by 10 to 60% of itself, and typically moves a centre by 0.1 eV, or by 0.3 for an early metal's d and 0.7 for a metal's p."}, "notes": ["Our DFT code projects the states on free atoms' orbitals, made orthogonal by Löwdin's method, and our own script averages over energy, so counts and shares are approximate.", "A shell's centre is the mean energy of the middle 80% of its filled states, over all its element's atoms, and its marks are the means around their 10% and 90% points. Its count includes its share of the bonds, so a formally empty shell has one too.", "Energies are from the Fermi level, and states are counted down to −12 eV, or −17 for Sb 5s, Sb 5p, Te 5s and Te 5p. A shell may have gaps between its marks, so its centre is a mean and needn't be a level. Weight in a distant band can pull a mark far out, and the centre too.", "Densities of states are of both spins, and are converged to about 5%, except beside narrow peaks and in dips. Those at the Fermi level are averaged over about 0.1 eV, so beside a steep edge they take in its tail.", "The rest of the states lies in shells that aren't named, such as most elements' outer s, or in no orbital, as between the atoms. Most metals' empty p shells aren't projected on, so their neighbours' counts and shares take in part of that weight.", "These states are calculated without spin–orbit coupling, which would split Au 5d, Sb 5p and Te 5p."], "values": {"filled_shells": {"Au 5d": {"electrons_per_atom": 9.6, "centre_eV": -5.2, "lower_mark_eV": -6.2, "upper_mark_eV": -3.7}, "Sb 5s": {"electrons_per_atom": 1.9, "centre_eV": -9.19, "lower_mark_eV": -11.7, "upper_mark_eV": -2.9}, "Sb 5p": {"electrons_per_atom": 3.2, "centre_eV": -3.49, "lower_mark_eV": -7.4, "upper_mark_eV": -0.6}, "Te 5s": {"electrons_per_atom": 1.9, "centre_eV": -11.55, "lower_mark_eV": -13.0, "upper_mark_eV": -6.7}, "Te 5p": {"electrons_per_atom": 4.1, "centre_eV": -3.23, "lower_mark_eV": -7.1, "upper_mark_eV": -1.0}}, "states_at_the_fermi_level_per_eV_per_atom": 0.5, "mean_states_per_eV_per_atom_in_ranges_from_the_fermi_level": {"−1.5 to 0 eV": 0.46, "−0.3 to 0 eV": 0.5, "0 to 0.3 eV": 0.54, "0 to 1.5 eV": 0.49}, "shares_at_the_fermi_level_percent": {"Sb 5p": 58, "Te 5p": 23, "Au 5d": 5, "Sb 5s": 4, "Te 5s": 2, "the rest": 8}, "states_at_the_fermi_level_per_eV_per_atom_of_its_element": {"Au 5d": 0.094, "Sb 5s": 0.04, "Sb 5p": 0.59, "Te 5s": 0.037, "Te 5p": 0.47}}, "structure": {"cell": {"a": 4.167, "c": 20.933}, "sites": [["Au", "3a", 0, 0, 0], ["Sb", "6c", 0, 0, 0.264], ["Te", "3b", 0, 0, 0.5]], "relaxed_in": "r²SCAN+rVV10", "starting_structure": "a calculated one from the Alexandria database"}, "ground_state": {"method": "r²SCAN+rVV10", "program": "our DFT code", "energy_above_hull_meV_per_atom": 60, "magnetic_order": "none"}, "notes_on_the_results": {"notes": ["Within 1.5 eV of the Fermi level the density of states, per eV and atom and averaged over about 0.1 eV, is highest (0.57) at +0.30 eV. Within 1.5 eV of the Fermi level it is lowest (0.27) at the upper end of that range.", "The remaining notes are on the crystal's structure and ground state.", "The crystal's relaxation began in space group C2/m with 4 atoms in the primitive cell, and ended within 0.03 Å of the higher symmetry of space group R-3m."]}, "run_times": {"this_property": ["Our DFT code, r²SCAN+rVV10 single point with density of states (4 atoms, 10×10×10 k-mesh, 18×18×18 k-mesh for the density of states): 16 s on 16 vCPUs (AMD EPYC)."]}}